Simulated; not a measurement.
{"formula": "RbLaTeSe", "space_group": "R3m", "property": "band gap", "method": {"name": "HSE06, without phonons or spin–orbit coupling, but for the values that name the coupling", "program": "dft", "known_error": "In our tests on 150 semiconductors to which it gave 1 to 4 eV, HSE06 missed the measured gap by 0.3 eV on average, and was up to about 1 eV too narrow in ionic ones."}, "notes": ["The change that spin–orbit coupling makes to the gap is from HSE06 made self-consistent with it.", "In our tests on 16 gaps under 4 eV, HSE06 with the coupling was 0.2 eV narrower than measured on average, and it can be 1 eV narrower in an ionic crystal.", "Coordinates of k are in the reciprocal axes of the conventional cell."], "structure": {"cell": {"a": 4.567, "c": 24.503}, "sites": [["Rb", "3a", 0, 0, 0], ["La", "3a", 0, 0, 0.4903], ["Te", "3a", 0, 0, 0.2328], ["Se", "3a", 0, 0, 0.7613]], "relaxed_in": "r²SCAN+rVV10", "starting_structure": "a calculated one from the Open Quantum Materials Database"}, "values": {"band_gap_eV": 2.4, "gap_type": "indirect", "valence_top_at": "Γ", "conduction_bottom_at": "zone-boundary point k = (0, 0.5, 1)", "least_direct_gap_eV": 2.91, "least_direct_gap_at": "zone-boundary point k = (0, 0.5, 1)", "band_gap_with_spin_orbit_eV": 2.15, "least_direct_gap_with_spin_orbit_eV": 2.76}, "ground_state": {"method": "r²SCAN+rVV10", "program": "dft", "energy_above_hull_meV_per_atom": 11, "band_gap_eV": 2.06, "band_gap_with_spin_orbit_eV": 1.84, "magnetic_order": "none"}, "run_times": {"this_property": ["HSE06 single point with band energies (4 atoms, 64 k-points, bands at 2 k-points): 15 s on 16 vCPUs (Intel Xeon).", "HSE06 single point (4 atoms, 32 k-points): 7 s on 16 vCPUs (Intel Xeon).", "HSE06+SOC single point (4 atoms, 32 k-points): 31 s on 16 vCPUs (Intel Xeon).", "Together these used 14 vCPU-minutes."]}}